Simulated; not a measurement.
{"material": "amorphous SiO₂/largely crystalline HfO₂ with an oxide layer of 75% Gd and 25% Be", "family": "dipole layers between amorphous silica and largely crystalline hafnia", "design": {"dopant": "Be", "codopant": "Gd", "share": 75}, "added_cations_1e14_per_cm2": {"Be": 1.81, "Gd": 5.44}, "method": "Learned potentials made this structure. NEP89 quenched the two films, and PET-MAD relaxed them, and then, with every mass set to 25 u, melted the middle of the stack at 5000 K, held it at 3200 K for 4.5 ps, cooled it to 1400 K in 9 ps and then to 100 K, and relaxed it. r²SCAN in VASP at 420 eV (PAW, Γ point, dipole correction) then relaxed it for up to 12 steps, towards 0.12 eV/Å. Atoms tagged 0 stayed where the potentials put them, and those tagged 2 moved as one body. A threshold shift is the vacuum step of a blank, which is the same stack with a layer of HfO₂, less this stack's. The learned potential is poor for open 4f shells, so it melted Y in place of Gd, and only the DFT relaxation tells the two apart. There Gd is trivalent, with its 4f electrons held in the core, so their levels are left out of the gap. Our DFT code has no PAW file of Eu, Gd or Yb with 4f in the core, so VASP calculated these cells. The undoped ones are our DFT code's.", "check_against_measurements": "This method missed its check: for six elements, differences between mean shifts were 0.32 V off, where 0.25 was allowed and predicting no change gives 0.44. That supports a large change's direction, and not its size. The other quantities are unchecked. No measured shift was compared for Be. Measured with Gd alone, in other stacks: about −0.35 V from a cap of unknown dose, though +0.11 V without the gate's silicon overlayer (Caraveo-Frescas et al., Applied Physics Letters, 2012).", "limits": "There is no silicon channel, gate metal or fixed charge, and the layer was put at the interface by hand. The potentials have no explicit long-range electrostatics. PET-MAD's energies favour large dipoles more than r²SCAN's do, so it probably exaggerates differences between layers. The slab's free faces can set its gap. The melt's height is fixed by an assumed volume for each oxide, which the added thickness mostly repeats.", "note": "This is one small glass. Its step scatters from glass to glass by 0.6 to 1.2 V, depending on the layer, so only the mean of many is a prediction. A state's shares are of its weight inside VASP's PAW spheres, and another division would give other shares.", "zero_of_the_shifts": "The blank only adds HfO₂ to HfO₂, which should shift nothing, yet its vacuum step lies 0.26 ± 0.05 V from that of the stack with no layer, for an unknown cause. So the zero of these shifts is unsure by about that much, and those from the blank were mostly more negative than the measured ones.", "threshold_shift_of_all_cells_V": {"mean": -0.339, "standard_error": 0.062, "cells": 125, "mean_from_the_stack_with_no_layer": -0.072}, "r2SCAN": {"vacuum_step_hafnia_less_silica_eV": -0.92, "slab_gap_eV": 4.468, "highest_filled_state_shares": {"O": 0.94, "Si": 0.0, "Hf": 0.06, "Gd": 0.0, "Be": 0.0}, "lowest_empty_state_shares": {"O": 0.13, "Si": 0.0, "Hf": 0.84, "Gd": 0.03, "Be": 0.0}, "threshold_shift_V": -0.672, "largest_force_left_eV_per_angstrom": 0.112, "dopants": {"Be": {"effective_coordination_number": 3.37, "oxygen_bond_angstrom": 1.59, "share_of_its_oxygens_on_Si": 0.29, "share_of_its_oxygens_on_Hf": 0.71}, "Gd": {"effective_coordination_number": 5.11, "oxygen_bond_angstrom": 2.306, "share_of_its_oxygens_on_Si": 0.43, "share_of_its_oxygens_on_Hf": 0.64}}, "Si_O_Si_bridges": 42, "oxygens_on_one_Si": 13, "O_O_bonds": 0}, "structure_from_the_learned_potentials": {"cell_angstrom": [10.5, 10.5, 29.0], "elements": "O O O Si O O Si O O Si Si Si O O Si Si O Si O Si O Si Si Si O O Si O Si O O O Si Si O O Si O O Si O O Si O O O O O O O O O O Si O Si Si O O Si O O O O O O O O Si O O O O O O O Hf Hf Hf Hf Hf Hf O Hf O Hf O O O O Hf O Hf O O O Hf O O Hf O O O O O O Hf Hf O O O O Hf Hf O O O O O O O O O O Hf O O O O O Hf Hf Hf Hf O Hf O Hf O O O O O Hf O O O Gd Gd O O Be Gd O O O Be Gd Gd O Gd O O", "tags": "1001000010000011101111011111001000101000010000101111001100011000011101012112222121111112122211222211221111112121212121112122212122112222121212211111111111111111111", "positions_angstrom": [[7.754, 7.235, 13.15], [1.394, 6.51, 7.519], [8.62, 4.161, 5.262], [0.538, 6.958, 11.318], [8.257, 10.079, 8.801], [5.277, 7.773, 5.734], [3.845, 8.242, 6.301], [9.301, 0.424, 6.7], [5.225, 8.521, 10.035], [4.896, 7.31, 9.012], [1.675, 0.043, 8.887], [8.517, 4.153, 8.39], [9.757, 8.275, 7.433], [2.667, 0.768, 7.85], [8.051, 9.388, 10.312], [7.245, 3.782, 10.869], [7.257, 2.819, 12.184], [6.628, 7.547, 6.587], [4.243, 6.158, 9.943], [4.503, 6.464, 15.729], [4.007, 2.029, 9.938], [7.317, 7.105, 14.726], [4.367, 3.67, 6.304], [5.216, 9.146, 11.602], [8.391, 4.518, 9.941], [9.186, 9.972, 11.344], [2.89, 1.808, 13.843], [9.707, 6.101, 11.802], [2.022, 5.938, 6.137], [6.277, 7.185, 8.154], [6.74, 10.019, 11.031], [3.202, 4.806, 6.17], [3.911, 0.792, 6.84], [8.727, 9.536, 7.351], [6.361, 2.958, 9.76], [3.847, 7.892, 7.905], [8.137, 6.566, 11.724], [3.892, 2.138, 5.882], [4.679, 3.568, 7.894], [0.535, 7.675, 8.24], [0.061, 2.708, 6.43], [5.822, 6.342, 14.663], [7.195, 4.681, 5.932], [7.486, 8.92, 6.52], [1.434, 8.998, 8.484], [0.747, 5.16, 5.42], [2.025, 6.347, 11.471], [3.81, 9.864, 6.059], [0.184, 7.221, 9.757], [7.998, 7.736, 10.565], [6.269, 7.208, 19.662], [4.305, 10.473, 11.57], [7.202, 4.192, 7.47], [10.064, 4.243, 6.081], [2.745, 1.902, 12.235], [3.691, 6.377, 11.509], [5.148, 2.332, 8.822], [7.341, 6.294, 5.871], [0.371, 0.977, 8.686], [3.313, 1.053, 11.012], [2.087, 0.189, 10.408], [2.702, 7.331, 5.547], [9.688, 4.899, 7.533], [8.979, 2.593, 8.506], [5.714, 4.137, 5.454], [0.565, 8.23, 12.389], [4.165, 5.142, 12.391], [2.957, 0.279, 14.456], [9.943, 1.676, 7.555], [4.237, 7.81, 12.137], [5.21, 1.019, 7.836], [5.85, 9.537, 13.196], [9.973, 0.896, 23.738], [7.114, 8.57, 15.382], [10.393, 3.327, 16.187], [1.224, 3.289, 21.722], [2.976, 4.706, 22.204], [1.224, 2.043, 23.31], [8.23, 7.288, 23.313], [1.595, 4.294, 15.687], [6.476, 4.707, 22.203], [0.829, 1.821, 17.48], [7.755, 9.77, 17.777], [8.622, 3.372, 19.54], [2.615, 2.887, 16.915], [8.084, 8.612, 19.477], [4.444, 1.541, 19.074], [8.235, 8.537, 21.731], [6.425, 3.595, 15.497], [1.226, 5.816, 21.923], [9.977, 9.952, 22.216], [1.227, 8.538, 21.73], [8.793, 9.827, 15.822], [10.034, 4.795, 20.117], [9.98, 8.584, 23.693], [2.975, 8.586, 23.686], [8.225, 2.041, 23.308], [2.974, 3.339, 23.678], [2.99, 4.495, 20.01], [4.661, 2.934, 16.289], [9.974, 3.337, 23.684], [4.725, 0.568, 21.919], [2.787, 7.225, 19.454], [3.728, 5.025, 15.562], [8.228, 7.102, 18.088], [0.169, 7.235, 18.792], [4.631, 3.432, 19.635], [6.177, 0.451, 18.305], [4.727, 5.82, 21.915], [1.761, 2.836, 14.346], [6.473, 3.337, 23.674], [9.912, 0.757, 16.627], [2.973, 9.954, 22.212], [6.649, 5.756, 18.29], [2.98, 6.143, 23.732], [6.496, 4.428, 20.018], [8.227, 0.564, 21.924], [7.384, 2.062, 18.445], [9.532, 9.769, 13.89], [3.17, 9.826, 20.144], [2.975, 0.898, 23.734], [1.042, 5.195, 17.581], [1.223, 0.566, 21.925], [4.723, 3.294, 21.72], [6.475, 9.955, 22.212], [10.185, 2.345, 18.961], [6.477, 6.144, 23.731], [8.301, 4.517, 17.892], [8.231, 3.289, 21.722], [8.228, 5.817, 21.92], [9.895, 6.485, 16.942], [4.495, 8.236, 19.621], [4.724, 2.044, 23.304], [4.728, 7.29, 23.31], [9.976, 6.142, 23.736], [9.977, 4.704, 22.208], [0.827, 6.136, 15.174], [1.227, 7.289, 23.314], [10.307, 8.35, 16.218], [6.478, 8.586, 23.684], [1.976, 0.315, 18.152], [4.726, 8.542, 21.728], [6.473, 0.897, 23.732], [1.305, 5.685, 19.453], [3.581, 7.774, 15.317], [8.386, 6.213, 15.534], [5.22, 6.708, 17.165], [1.198, 9.063, 19.381], [5.684, 4.228, 13.49], [5.192, 4.138, 17.866], [9.734, 9.644, 20.033], [3.432, 0.232, 18.816], [7.621, 0.478, 12.885], [6.466, 9.826, 20.05], [4.556, 9.564, 18.091], [5.333, 1.042, 16.503], [9.979, 9.335, 12.5], [8.279, 2.687, 16.326], [4.839, 9.754, 15.12], [7.017, 5.286, 11.68], [1.341, 8.105, 14.612], [7.715, 0.892, 15.033], [4.347, 2.516, 14.25]]}, "structure_after_r2SCAN": {"cell_angstrom": [10.5, 10.5, 29.0], "elements": "O O O Si O O Si O O Si Si Si O O Si Si O Si O Si O Si Si Si O O Si O Si O O O Si Si O O Si O O Si O O Si O O O O O O O O O O Si O Si Si O O Si O O O O O O O O Si O O O O O O O Hf Hf Hf Hf Hf Hf O Hf O Hf O O O O Hf O Hf O O O Hf O O Hf O O O O O O Hf Hf O O O O Hf Hf O O O O O O O O O O Hf O O O O O Hf Hf Hf Hf O Hf O Hf O O O O O Hf O O O Gd Gd O O Be Gd O O O Be Gd Gd O Gd O O", "tags": "1001000010000011101111011111001000101000010000101111001100011000011101012112222121111112122211222211221111112121212121112122212122112222121212211111111111111111111", "positions_angstrom": [[7.777, 7.33, 13.093], [1.394, 6.51, 7.519], [8.62, 4.161, 5.262], [0.516, 6.981, 11.295], [8.257, 10.079, 8.801], [5.277, 7.773, 5.734], [3.845, 8.242, 6.301], [9.301, 0.424, 6.7], [5.215, 8.536, 10.02], [4.896, 7.31, 9.012], [1.675, 0.043, 8.887], [8.517, 4.153, 8.39], [9.757, 8.275, 7.433], [2.667, 0.768, 7.85], [8.028, 9.405, 10.299], [7.244, 3.824, 10.842], [7.277, 2.882, 12.161], [6.628, 7.547, 6.587], [4.239, 6.168, 9.944], [4.519, 6.677, 15.659], [3.99, 2.067, 9.921], [7.342, 7.277, 14.673], [4.367, 3.67, 6.304], [5.192, 9.189, 11.586], [8.408, 4.531, 9.932], [9.151, 10.008, 11.332], [2.896, 1.994, 13.816], [9.694, 6.117, 11.785], [2.022, 5.938, 6.137], [6.277, 7.185, 8.154], [6.712, 10.033, 10.998], [3.202, 4.806, 6.17], [3.911, 0.792, 6.84], [8.727, 9.536, 7.351], [6.364, 2.975, 9.748], [3.847, 7.892, 7.905], [8.137, 6.616, 11.687], [3.892, 2.138, 5.882], [4.679, 3.568, 7.894], [0.535, 7.675, 8.24], [0.061, 2.708, 6.43], [5.83, 6.555, 14.594], [7.195, 4.681, 5.932], [7.486, 8.92, 6.52], [1.434, 8.998, 8.484], [0.747, 5.16, 5.42], [1.999, 6.382, 11.423], [3.81, 9.864, 6.059], [0.15, 7.213, 9.734], [7.996, 7.756, 10.511], [6.314, 7.458, 19.539], [4.295, 10.527, 11.54], [7.202, 4.192, 7.47], [10.064, 4.243, 6.081], [2.739, 1.989, 12.208], [3.652, 6.43, 11.493], [5.148, 2.332, 8.822], [7.341, 6.294, 5.871], [0.371, 0.977, 8.686], [3.292, 1.105, 11.005], [2.073, 0.224, 10.409], [2.702, 7.331, 5.547], [9.688, 4.899, 7.533], [8.979, 2.593, 8.506], [5.714, 4.137, 5.454], [0.536, 8.285, 12.309], [4.096, 5.217, 12.409], [2.935, 0.48, 14.468], [9.943, 1.676, 7.555], [4.182, 7.871, 12.1], [5.21, 1.019, 7.836], [5.819, 9.6, 13.173], [10.041, 1.136, 23.588], [7.203, 8.755, 15.306], [10.458, 3.575, 16.106], [1.292, 3.529, 21.572], [3.044, 4.946, 22.054], [1.292, 2.284, 23.16], [8.297, 7.528, 23.164], [1.647, 4.542, 15.599], [6.544, 4.947, 22.053], [0.881, 2.06, 17.346], [7.806, 10.021, 17.676], [8.692, 3.624, 19.429], [2.664, 3.128, 16.818], [8.132, 8.853, 19.365], [4.495, 1.801, 18.945], [8.303, 8.778, 21.581], [6.448, 3.803, 15.451], [1.293, 6.057, 21.773], [10.044, 10.192, 22.066], [1.295, 8.778, 21.58], [8.854, 10.01, 15.786], [10.11, 5.012, 19.991], [10.048, 8.824, 23.543], [3.043, 8.826, 23.536], [8.293, 2.281, 23.158], [3.041, 3.579, 23.529], [3.07, 4.741, 19.887], [4.693, 3.146, 16.244], [10.042, 3.577, 23.534], [4.792, 0.808, 21.77], [2.864, 7.466, 19.323], [3.763, 5.234, 15.491], [8.277, 7.343, 18.012], [0.206, 7.411, 18.718], [4.696, 3.678, 19.515], [6.242, 0.708, 18.219], [4.795, 6.061, 21.765], [1.794, 3.069, 14.276], [6.541, 3.578, 23.524], [9.999, 0.968, 16.49], [3.041, 10.194, 22.063], [6.702, 6.006, 18.188], [3.048, 6.384, 23.582], [6.559, 4.682, 19.895], [8.295, 0.804, 21.774], [7.422, 2.316, 18.38], [9.661, 9.847, 13.878], [3.249, 10.074, 19.995], [3.043, 1.138, 23.585], [1.127, 5.406, 17.496], [1.291, 0.806, 21.775], [4.79, 3.534, 21.57], [6.542, 10.195, 22.062], [10.202, 2.57, 18.8], [6.545, 6.384, 23.581], [8.383, 4.786, 17.8], [8.299, 3.529, 21.572], [8.296, 6.057, 21.77], [9.919, 6.634, 16.9], [4.557, 8.492, 19.482], [4.791, 2.284, 23.154], [4.796, 7.53, 23.16], [10.044, 6.382, 23.586], [10.044, 4.944, 22.058], [0.824, 6.352, 15.119], [1.295, 7.529, 23.165], [10.317, 8.536, 16.238], [6.546, 8.826, 23.534], [2.053, 0.577, 18.002], [4.794, 8.783, 21.578], [6.54, 1.138, 23.583], [1.387, 5.92, 19.352], [3.575, 7.97, 15.276], [8.385, 6.37, 15.505], [5.255, 6.943, 17.085], [1.251, 9.296, 19.205], [5.712, 4.379, 13.453], [5.248, 4.391, 17.764], [9.78, 9.881, 19.9], [3.496, 0.488, 18.673], [7.61, 0.574, 12.836], [6.512, 10.06, 19.927], [4.63, 9.815, 17.939], [5.43, 1.3, 16.437], [9.99, 9.408, 12.461], [8.328, 2.893, 16.235], [4.846, 9.951, 15.144], [7.01, 5.349, 11.622], [1.297, 8.365, 14.556], [7.767, 1.034, 14.969], [4.368, 2.67, 14.218]]}, "run_times": ["melt and quench of 2 cells with the learned potential PET-MAD, 64 runs (163 atoms): 2,070 to 7,181 s each on 4 vCPUs (AMD EPYC, Intel Xeon).", "r²SCAN relaxation in VASP, 127 runs (163 atoms): 736 to 7,932 s each on 16 vCPUs (AMD EPYC, Intel Xeon).", "HSE06 single point in VASP, 4 runs (163 atoms): 1,262 to 3,246 s each on 16 vCPUs (AMD EPYC)."]}